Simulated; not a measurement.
{"material": "amorphous Er₀.₇Hf₀.₃O₁.₆₅ on 3C-SiC", "family": "amorphous insulators on silicon, germanium and other cubic channels", "design": {"channel": "3C-SiC", "host": "Er", "guest": "Hf", "share": 0.3, "nitrogen": 0}, "what": "one periodic stack of amorphous Er₀.₇Hf₀.₃O₁.₆₅ and 3C-SiC(001), with two interfaces", "formula": "Er20Hf9C60O68Si70", "method": "A stack is periodic, with two abrupt interfaces on 3C-SiC(001), and has no native oxide, interlayer, hydrogen or fixed charge. Both of the channel's faces end in Si. The insulator has just enough extra anions to take the electrons of the faces' cut bonds. The insulator was melted and quenched between the faces by the learned potential PET-MAD, with every mass set to 25 u, under restraints that keep the channel whole, its back bonds free of anions, the anions apart and the film unpolarised. Then r²SCAN relaxed it for up to about eight steps at one k-point, with the channel's inner planes held, and lined up the two sides by the potentials at their atoms. The insulator's edges are medians over 6 cells of the glass alone, which PET-MAD quenched and r²SCAN relaxed. They are from PBE0 with 1/ε∞ of exact exchange, in one snapshot of PET-MAD's zero-point and 300 K vibrations. The channel's edges are HSE06's at r²SCAN's lattice, with the valence edge raised as spin–orbit coupling raises r²SCAN's. The code is our DFT code, but for the channel's lattice and spin–orbit shift and the glass's ε∞, which are VASP's.", "check_against_measurements": {"summary": "This method failed its check, against internal photoemission from one group on 12 channels and photoemission from seven groups on silicon. Between channels, a change in the insulator's conduction edge over the channel's valence edge was 0.68 eV off (root mean square), where 0.5 was allowed and predicting no change gives 0.70. A change of insulator was 0.69 eV off for electrons, against 0.64, and 0.87 for holes, against 0.92. Without silica, both were about twice as far off as predicting no change. Against internal photoemission, the conduction edges of insulators other than silica lay 0.5 eV too low on silicon, on average, and 0.5 eV too high on germanium. Barriers for holes were 0.7 eV too high on average, and Al₂O₃'s and HfO₂'s on silicon 0.9 to 2.3 eV too high. Nine of the alloy channels weren't compared, SiGe among them. The channel's gap, which the barrier for electrons subtracts, is unchecked, as are the density, the permittivity and the bonds.", "properties": {}}, "known_limit": "Where our DFT code holds a lanthanide's 4f shell in the core, it uses pslibrary's PAW files with an added f projector. That projector was set by agreement with VASP, so a repeat in VASP isn't wholly independent.", "caveats": ["The potential feels no long-range field, and it sets where the ions near the interface end up, and so the interface's dipole. Melting eight pairs again in r²SCAN moved their mean barriers by up to 0.7 eV, and the standard errors leave that out.", "A stack has a gap if r²SCAN gives it over 0.3 eV at its one k-point. The others are averaged in, and the mean is unsound if they are the majority.", "The learned potential treated Er as Y. DFT has Er with its 4f shell in the core, so the edges leave out any 4f levels.", "By our own rule, a cell is partly crystallised if its cations' strongest Bragg peak is over half a perfect crystal's. Glassy ones have 0.15 to 0.4 of it, and some lie between.", "The hybrid's gaps of these glasses can miss those of real films by about 2 eV either way. Silica's is 9.9 eV against a measured 8.9 (Afanas'ev and Stesmans, 2000)."], "this_stack": {"electron_barrier_ev": 3.031, "hole_barrier_ev": 0.769, "r2scan_gap_at_one_k_point_ev": 2.403}, "mean_of_all_stacks": {"electron_barrier_ev": 2.883, "hole_barrier_ev": 0.918, "percent_with_a_gap": 100.0}, "partly_crystallised": false, "strongest_bragg_peak_of_the_cations": 0.323, "mean_atom_of_the_channel_faces": {"bonds_to_insulator_anions": 2.05, "bonds_to_insulator_cations": 0.0, "bonds_along_the_face": 0.0, "share_with_under_four_bonds": 0.0}, "largest_force_left_ev_angstrom": 0.232, "quench_ps": 14.4, "structure_from_learned_potential": {"lattice_angstrom": [[8.708, 4.354, 0.0], [-4.354, 8.708, 0.0], [0.0, 0.0, 29.692]], "sites_fractional": [["Si", 0.01, 0.0046, 0.4352], ["Si", 0.2843, 0.0933, 0.4333], ["Si", 0.1992, 0.397, 0.4307], ["Si", 0.4974, 0.5033, 0.4507], ["Si", 0.3714, 0.7914, 0.4448], ["Si", 0.7229, 0.9165, 0.4467], ["Si", 0.5649, 0.205, 0.444], ["Si", 0.9209, 0.3066, 0.4401], ["Si", 0.8047, 0.601, 0.437], ["Si", 0.0843, 0.6938, 0.4335], ["C", 0.2461, 0.2448, 0.3982], ["C", 0.345, 0.9407, 0.4037], ["C", 0.4459, 0.6496, 0.4087], ["C", 0.5442, 0.3549, 0.4063], ["C", 0.6482, 0.0565, 0.4089], ["C", 0.7482, 0.7587, 0.4063], ["C", 0.8528, 0.448, 0.4028], ["C", 0.9519, 0.1547, 0.4022], ["C", 0.0487, 0.8505, 0.4006], ["C", 0.1462, 0.5492, 0.399], ["Si", 0.0969, 0.1994, 0.3636], ["Si", 0.1992, 0.8972, 0.3648], ["Si", 0.3028, 0.6005, 0.3666], ["Si", 0.4017, 0.3017, 0.3659], ["Si", 0.5006, 0.9976, 0.3683], ["Si", 0.5964, 0.7024, 0.3695], ["Si", 0.6969, 0.3983, 0.3681], ["Si", 0.7968, 0.1034, 0.3677], ["Si", 0.8958, 0.8018, 0.3659], ["Si", 0.997, 0.4983, 0.3642], ["C", 0.15, 0.05, 0.3299], ["C", 0.45, 0.15, 0.3299], ["C", 0.35, 0.45, 0.3299], ["C", 0.65, 0.55, 0.3299], ["C", 0.55, 0.85, 0.3299], ["C", 0.85, 0.95, 0.3299], ["C", 0.75, 0.25, 0.3299], ["C", 0.05, 0.35, 0.3299], ["C", 0.95, 0.65, 0.3299], ["C", 0.25, 0.75, 0.3299], ["Si", 0.0, 0.0, 0.2933], ["Si", 0.3, 0.1, 0.2933], ["Si", 0.2, 0.4, 0.2933], ["Si", 0.5, 0.5, 0.2933], ["Si", 0.4, 0.8, 0.2933], ["Si", 0.7, 0.9, 0.2933], ["Si", 0.6, 0.2, 0.2933], ["Si", 0.9, 0.3, 0.2933], ["Si", 0.8, 0.6, 0.2933], ["Si", 0.1, 0.7, 0.2933], ["C", 0.25, 0.25, 0.2566], ["C", 0.35, 0.95, 0.2566], ["C", 0.45, 0.65, 0.2566], ["C", 0.55, 0.35, 0.2566], ["C", 0.65, 0.05, 0.2566], ["C", 0.75, 0.75, 0.2566], ["C", 0.85, 0.45, 0.2566], ["C", 0.95, 0.15, 0.2566], ["C", 0.05, 0.85, 0.2566], ["C", 0.15, 0.55, 0.2566], ["Si", 0.1, 0.2, 0.22], ["Si", 0.2, 0.9, 0.22], ["Si", 0.3, 0.6, 0.22], ["Si", 0.4, 0.3, 0.22], ["Si", 0.5, 1.0, 0.22], ["Si", 0.6, 0.7, 0.22], ["Si", 0.7, 0.4, 0.22], ["Si", 0.8, 0.1, 0.22], ["Si", 0.9, 0.8, 0.22], ["Si", 1.0, 0.5, 0.22], ["C", 0.15, 0.05, 0.1833], ["C", 0.45, 0.15, 0.1833], ["C", 0.35, 0.45, 0.1833], ["C", 0.65, 0.55, 0.1833], ["C", 0.55, 0.85, 0.1833], ["C", 0.85, 0.95, 0.1833], ["C", 0.75, 0.25, 0.1833], ["C", 0.05, 0.35, 0.1833], ["C", 0.95, 0.65, 0.1833], ["C", 0.25, 0.75, 0.1833], ["Si", 0.0, 0.0, 0.1466], ["Si", 0.3, 0.1, 0.1466], ["Si", 0.2, 0.4, 0.1466], ["Si", 0.5, 0.5, 0.1466], ["Si", 0.4, 0.8, 0.1466], ["Si", 0.7, 0.9, 0.1466], ["Si", 0.6, 0.2, 0.1466], ["Si", 0.9, 0.3, 0.1466], ["Si", 0.8, 0.6, 0.1466], ["Si", 0.1, 0.7, 0.1466], ["C", 0.25, 0.25, 0.11], ["C", 0.35, 0.95, 0.11], ["C", 0.45, 0.65, 0.11], ["C", 0.55, 0.35, 0.11], ["C", 0.65, 0.05, 0.11], ["C", 0.75, 0.75, 0.11], ["C", 0.85, 0.45, 0.11], ["C", 0.95, 0.15, 0.11], ["C", 0.05, 0.85, 0.11], ["C", 0.15, 0.55, 0.11], ["Si", 0.1006, 0.1986, 0.0735], ["Si", 0.1999, 0.8995, 0.0746], ["Si", 0.2982, 0.6024, 0.0744], ["Si", 0.4017, 0.3061, 0.0725], ["Si", 0.4992, 0.0065, 0.0744], ["Si", 0.5987, 0.7005, 0.073], ["Si", 0.701, 0.4014, 0.0701], ["Si", 0.8026, 0.099, 0.0742], ["Si", 0.9002, 0.7936, 0.0743], ["Si", 0.9965, 0.4958, 0.0715], ["C", 0.1525, 0.0469, 0.0375], ["C", 0.4547, 0.1578, 0.0344], ["C", 0.3464, 0.4583, 0.0371], ["C", 0.6449, 0.5541, 0.0306], ["C", 0.547, 0.8575, 0.0392], ["C", 0.8523, 0.9436, 0.0395], ["C", 0.7596, 0.2461, 0.0343], ["C", 0.0511, 0.3445, 0.0341], ["C", 0.9433, 0.6456, 0.0337], ["C", 0.2472, 0.7515, 0.0373], ["Si", 0.0062, 0.9769, 0.0039], ["Si", 0.2989, 0.1063, 0.0013], ["Si", 0.2041, 0.3995, 0.9999], ["Si", 0.4762, 0.5323, 0.9963], ["Si", 0.3943, 0.8195, 0.0033], ["Si", 0.6987, 0.9048, 0.0057], ["Si", 0.6142, 0.1878, 0.9983], ["Si", 0.919, 0.2651, 0.9956], ["Si", 0.788, 0.6236, 0.9923], ["Si", 0.1004, 0.6924, 0.0012], ["Hf", 0.6725, 0.9408, 0.671], ["O", 0.7358, 0.779, 0.972], ["Er", 0.9709, 0.0078, 0.8323], ["O", 0.7646, 0.1557, 0.6607], ["O", 0.9488, 0.6488, 0.4628], ["O", 0.1732, 0.7014, 0.8344], ["Er", 0.6061, 0.0917, 0.801], ["O", 0.4135, 0.1393, 0.4643], ["O", 0.053, 0.8375, 0.9748], ["O", 0.3383, 0.7838, 0.5801], ["O", 0.8925, 0.6791, 0.8618], ["O", 0.2055, 0.4267, 0.5561], ["O", 0.0779, 0.6228, 0.7403], ["O", 0.9528, 0.1068, 0.9747], ["O", 0.2932, 0.4201, 0.7748], ["Er", 0.6628, 0.4895, 0.5464], ["O", 0.6361, 0.4053, 0.6688], ["O", 0.3784, 0.0998, 0.7925], ["O", 0.6491, 0.6882, 0.5759], ["O", 0.8505, 0.275, 0.4871], ["Hf", 0.9373, 0.067, 0.6222], ["O", 0.4438, 0.4417, 0.9539], ["O", 0.9095, 0.3222, 0.9448], ["O", 0.0702, 0.3578, 0.4633], ["O", 0.2378, 0.8849, 0.6916], ["O", 0.6508, 0.8628, 0.8169], ["O", 0.8379, 0.1444, 0.7905], ["Er", 0.2265, 0.3107, 0.6296], ["O", 0.758, 0.941, 0.6012], ["O", 0.0362, 0.8739, 0.6143], ["Er", 0.3584, 0.0493, 0.7189], ["O", 0.4451, 0.6886, 0.9741], ["O", 0.7898, 0.6172, 0.7744], ["O", 0.6735, 0.5495, 0.4656], ["O", 0.1038, 0.117, 0.6612], ["O", 0.7431, 0.3197, 0.5889], ["Er", 0.7961, 0.3887, 0.7889], ["O", 0.3406, 0.3815, 0.8585], ["Hf", 0.8382, 0.4101, 0.6547], ["O", 0.7879, 0.352, 0.8666], ["O", 0.9512, 0.124, 0.5589], ["O", 0.8842, 0.9441, 0.6867], ["O", 0.4626, 0.3722, 0.5923], ["O", 0.9891, 0.8738, 0.773], ["O", 0.8797, 0.9624, 0.4658], ["O", 0.4136, 0.2318, 0.6769], ["O", 0.4324, 0.8077, 0.4938], ["O", 0.549, 0.6062, 0.8657], ["Er", 0.2952, 0.6262, 0.534], ["O", 0.5942, 0.1675, 0.8712], ["O", 0.6593, 0.0371, 0.9744], ["Hf", 0.5709, 0.2307, 0.6271], ["O", 0.6008, 0.2675, 0.4931], ["O", 0.5494, 0.1175, 0.5664], ["Er", 0.0386, 0.7831, 0.6928], ["O", 0.5923, 0.3151, 0.7712], ["Hf", 0.7642, 0.1771, 0.9062], ["Er", 0.747, 0.1205, 0.5318], ["O", 0.3481, 0.9611, 0.9752], ["Er", 0.3843, 0.264, 0.5343], ["O", 0.0132, 0.4569, 0.8101], ["Er", 0.358, 0.5888, 0.8231], ["Hf", 0.1191, 0.4243, 0.738], ["Er", 0.9511, 0.1225, 0.7262], ["O", 0.246, 0.2492, 0.975], ["Er", 0.9928, 0.3537, 0.5473], ["O", 0.4802, 0.6324, 0.7604], ["O", 0.6587, 0.9305, 0.4966], ["Er", 0.5396, 0.874, 0.561], ["O", 0.4923, 0.9932, 0.6422], ["O", 0.33, 0.4288, 0.4609], ["O", 0.8099, 0.5632, 0.9429], ["O", 0.1454, 0.5458, 0.9725], ["O", 0.4755, 0.5266, 0.5075], ["O", 0.8234, 0.9915, 0.8869], ["Hf", 1.0, 0.6775, 0.8014], ["O", 0.1484, 0.0515, 0.4635], ["Hf", 0.6418, 0.7493, 0.7585], ["Er", 0.9553, 0.4789, 0.892], ["O", 0.2406, 0.4514, 0.6865], ["Er", 0.8646, 0.7266, 0.5921], ["Hf", 0.2538, 0.2432, 0.8157], ["Er", 0.7029, 0.7641, 0.8825], ["O", 0.9082, 0.6027, 0.6515], ["O", 0.6331, 0.2723, 0.9522], ["O", 0.8852, 0.5465, 0.5496], ["O", 0.2653, 0.1427, 0.5804], ["O", 0.2144, 0.7309, 0.466], ["O", 0.1422, 0.208, 0.7544], ["Er", 0.2543, 0.9512, 0.6193], ["O", 0.6726, 0.7517, 0.6915], ["O", 0.1097, 0.1598, 0.852], ["Er", 0.5363, 0.3933, 0.8918], ["O", 0.9976, 0.3245, 0.6214], ["Er", 0.4691, 0.426, 0.72], ["O", 0.9174, 0.3558, 0.7179], ["O", 0.5799, 0.9741, 0.7336]]}, "structure_after_r2scan": {"lattice_angstrom": [[8.708, 4.354, 0.0], [-4.354, 8.708, 0.0], [0.0, 0.0, 29.692]], "sites_fractional": [["Si", 0.0104, 0.0051, 0.4356], ["Si", 0.2853, 0.0947, 0.4348], ["Si", 0.2026, 0.4035, 0.4315], ["Si", 0.505, 0.4972, 0.451], ["Si", 0.3781, 0.7806, 0.4459], ["Si", 0.7215, 0.9124, 0.446], ["Si", 0.5711, 0.1945, 0.4443], ["Si", 0.9243, 0.3095, 0.4436], ["Si", 0.8087, 0.604, 0.4361], ["Si", 0.0891, 0.6963, 0.4345], ["C", 0.2485, 0.2478, 0.3996], ["C", 0.3479, 0.9399, 0.4056], ["C", 0.4509, 0.6463, 0.4073], ["C", 0.548, 0.3495, 0.4079], ["C", 0.6488, 0.0519, 0.4079], ["C", 0.7502, 0.7589, 0.4054], ["C", 0.8551, 0.4475, 0.4037], ["C", 0.9518, 0.1569, 0.4037], ["C", 0.0501, 0.8518, 0.4011], ["C", 0.1464, 0.5521, 0.3986], ["Si", 0.0982, 0.2012, 0.3648], ["Si", 0.2015, 0.8975, 0.3658], ["Si", 0.3043, 0.6006, 0.3668], ["Si", 0.4031, 0.3012, 0.3668], ["Si", 0.5005, 0.9962, 0.3687], ["Si", 0.5975, 0.7019, 0.3692], ["Si", 0.6989, 0.3977, 0.369], ["Si", 0.7979, 0.1034, 0.3682], ["Si", 0.8979, 0.8024, 0.3661], ["Si", 0.9982, 0.4987, 0.3647], ["C", 0.15, 0.05, 0.3299], ["C", 0.45, 0.15, 0.3299], ["C", 0.35, 0.45, 0.3299], ["C", 0.65, 0.55, 0.3299], ["C", 0.55, 0.85, 0.3299], ["C", 0.85, 0.95, 0.3299], ["C", 0.75, 0.25, 0.3299], ["C", 0.05, 0.35, 0.3299], ["C", 0.95, 0.65, 0.3299], ["C", 0.25, 0.75, 0.3299], ["Si", 0.0, 0.0, 0.2933], ["Si", 0.3, 0.1, 0.2933], ["Si", 0.2, 0.4, 0.2933], ["Si", 0.5, 0.5, 0.2933], ["Si", 0.4, 0.8, 0.2933], ["Si", 0.7, 0.9, 0.2933], ["Si", 0.6, 0.2, 0.2933], ["Si", 0.9, 0.3, 0.2933], ["Si", 0.8, 0.6, 0.2933], ["Si", 0.1, 0.7, 0.2933], ["C", 0.25, 0.25, 0.2566], ["C", 0.35, 0.95, 0.2566], ["C", 0.45, 0.65, 0.2566], ["C", 0.55, 0.35, 0.2566], ["C", 0.65, 0.05, 0.2566], ["C", 0.75, 0.75, 0.2566], ["C", 0.85, 0.45, 0.2566], ["C", 0.95, 0.15, 0.2566], ["C", 0.05, 0.85, 0.2566], ["C", 0.15, 0.55, 0.2566], ["Si", 0.1, 0.2, 0.22], ["Si", 0.2, 0.9, 0.22], ["Si", 0.3, 0.6, 0.22], ["Si", 0.4, 0.3, 0.22], ["Si", 0.5, 1.0, 0.22], ["Si", 0.6, 0.7, 0.22], ["Si", 0.7, 0.4, 0.22], ["Si", 0.8, 0.1, 0.22], ["Si", 0.9, 0.8, 0.22], ["Si", 1.0, 0.5, 0.22], ["C", 0.15, 0.05, 0.1833], ["C", 0.45, 0.15, 0.1833], ["C", 0.35, 0.45, 0.1833], ["C", 0.65, 0.55, 0.1833], ["C", 0.55, 0.85, 0.1833], ["C", 0.85, 0.95, 0.1833], ["C", 0.75, 0.25, 0.1833], ["C", 0.05, 0.35, 0.1833], ["C", 0.95, 0.65, 0.1833], ["C", 0.25, 0.75, 0.1833], ["Si", 0.0, 0.0, 0.1466], ["Si", 0.3, 0.1, 0.1466], ["Si", 0.2, 0.4, 0.1466], ["Si", 0.5, 0.5, 0.1466], ["Si", 0.4, 0.8, 0.1466], ["Si", 0.7, 0.9, 0.1466], ["Si", 0.6, 0.2, 0.1466], ["Si", 0.9, 0.3, 0.1466], ["Si", 0.8, 0.6, 0.1466], ["Si", 0.1, 0.7, 0.1466], ["C", 0.25, 0.25, 0.11], ["C", 0.35, 0.95, 0.11], ["C", 0.45, 0.65, 0.11], ["C", 0.55, 0.35, 0.11], ["C", 0.65, 0.05, 0.11], ["C", 0.75, 0.75, 0.11], ["C", 0.85, 0.45, 0.11], ["C", 0.95, 0.15, 0.11], ["C", 0.05, 0.85, 0.11], ["C", 0.15, 0.55, 0.11], ["Si", 0.1009, 0.1979, 0.0736], ["Si", 0.1998, 0.8993, 0.0742], ["Si", 0.299, 0.6015, 0.0738], ["Si", 0.4024, 0.3053, 0.0719], ["Si", 0.4999, 0.0053, 0.0739], ["Si", 0.5993, 0.6989, 0.0727], ["Si", 0.7013, 0.4007, 0.07], ["Si", 0.8028, 0.0983, 0.0741], ["Si", 0.9002, 0.793, 0.0741], ["Si", 0.9969, 0.4959, 0.0717], ["C", 0.1515, 0.047, 0.0373], ["C", 0.4564, 0.1568, 0.0339], ["C", 0.3482, 0.4571, 0.0362], ["C", 0.647, 0.5525, 0.0306], ["C", 0.5467, 0.8548, 0.0393], ["C", 0.8519, 0.9426, 0.0397], ["C", 0.7602, 0.2457, 0.0349], ["C", 0.0521, 0.3442, 0.0353], ["C", 0.9442, 0.6444, 0.0338], ["C", 0.2473, 0.7509, 0.0374], ["Si", 0.0045, 0.9767, 0.0037], ["Si", 0.2996, 0.1048, 0.0012], ["Si", 0.2028, 0.3985, 0.0004], ["Si", 0.4807, 0.5286, 0.9954], ["Si", 0.3945, 0.8167, 0.0031], ["Si", 0.6986, 0.9006, 0.006], ["Si", 0.6184, 0.1853, 0.9976], ["Si", 0.9203, 0.2672, 0.9969], ["Si", 0.7908, 0.6198, 0.9918], ["Si", 0.1006, 0.6923, 0.0014], ["Hf", 0.6794, 0.9228, 0.6787], ["O", 0.7372, 0.7749, 0.9726], ["Er", 0.975, 0.9716, 0.8308], ["O", 0.7812, 0.1177, 0.6571], ["O", 0.9502, 0.6536, 0.4622], ["O", 0.2087, 0.671, 0.8321], ["Er", 0.6251, 0.0702, 0.8022], ["O", 0.4139, 0.1438, 0.4656], ["O", 0.0522, 0.8371, 0.9753], ["O", 0.3607, 0.7497, 0.5789], ["O", 0.9238, 0.6704, 0.8616], ["O", 0.2401, 0.3881, 0.5539], ["O", 0.1006, 0.5889, 0.7382], ["O", 0.9478, 0.1068, 0.9747], ["O", 0.3171, 0.3895, 0.778], ["Er", 0.7072, 0.4695, 0.5406], ["O", 0.6721, 0.3827, 0.6791], ["O", 0.3989, 0.0791, 0.7986], ["O", 0.6791, 0.6592, 0.5722], ["O", 0.8633, 0.283, 0.4932], ["Hf", 0.9553, 0.0245, 0.6213], ["O", 0.4681, 0.4355, 0.9527], ["O", 0.927, 0.3275, 0.9469], ["O", 0.0764, 0.3607, 0.4642], ["O", 0.2494, 0.8758, 0.6944], ["O", 0.691, 0.8431, 0.8177], ["O", 0.8602, 0.1127, 0.7883], ["Er", 0.2553, 0.2815, 0.6291], ["O", 0.7982, 0.9141, 0.5871], ["O", 0.0662, 0.8437, 0.6163], ["Er", 0.3599, 0.0384, 0.7259], ["O", 0.4423, 0.6842, 0.9742], ["O", 0.8223, 0.5734, 0.7784], ["O", 0.6789, 0.5531, 0.4655], ["O", 0.1107, 0.1085, 0.6596], ["O", 0.773, 0.3433, 0.5976], ["Er", 0.8316, 0.349, 0.7902], ["O", 0.3673, 0.353, 0.8613], ["Hf", 0.8732, 0.4102, 0.6568], ["O", 0.8125, 0.3325, 0.8669], ["O", 0.9695, 0.128, 0.5641], ["O", 0.903, 0.9201, 0.6866], ["O", 0.4736, 0.3524, 0.5994], ["O", 0.0106, 0.8377, 0.7723], ["O", 0.878, 0.9651, 0.4663], ["O", 0.4518, 0.1887, 0.6794], ["O", 0.4523, 0.7646, 0.4934], ["O", 0.5808, 0.5861, 0.8649], ["Er", 0.3259, 0.5903, 0.5328], ["O", 0.6208, 0.1484, 0.8722], ["O", 0.6586, 0.0318, 0.9751], ["Hf", 0.6076, 0.2337, 0.6316], ["O", 0.6248, 0.2288, 0.4939], ["O", 0.5956, 0.1138, 0.5733], ["Er", 0.0556, 0.7623, 0.6947], ["O", 0.6216, 0.2879, 0.7773], ["Hf", 0.7876, 0.1582, 0.9074], ["Er", 0.7742, 0.0921, 0.5314], ["O", 0.3478, 0.9591, 0.9757], ["Er", 0.4248, 0.234, 0.5406], ["O", 0.0418, 0.4273, 0.8155], ["Er", 0.3872, 0.5551, 0.8244], ["Hf", 0.1536, 0.3933, 0.7369], ["Er", 0.98, 0.0989, 0.7234], ["O", 0.2467, 0.2488, 0.9755], ["Er", 0.0238, 0.3437, 0.5504], ["O", 0.5117, 0.5905, 0.7638], ["O", 0.6555, 0.9213, 0.4955], ["Er", 0.5674, 0.8425, 0.5638], ["O", 0.5253, 0.9108, 0.6359], ["O", 0.3291, 0.4579, 0.4602], ["O", 0.8173, 0.5648, 0.9414], ["O", 0.1466, 0.5452, 0.9732], ["O", 0.5012, 0.4726, 0.5091], ["O", 0.8415, 0.9699, 0.8891], ["Hf", 0.0341, 0.6446, 0.8012], ["O", 0.148, 0.052, 0.4641], ["Hf", 0.6763, 0.7051, 0.7658], ["Er", 0.9672, 0.4685, 0.8921], ["O", 0.2849, 0.4088, 0.689], ["Er", 0.8929, 0.7061, 0.5902], ["Hf", 0.2676, 0.217, 0.8203], ["Er", 0.7323, 0.7442, 0.8842], ["O", 0.9225, 0.6052, 0.6539], ["O", 0.6536, 0.2639, 0.9513], ["O", 0.9241, 0.5381, 0.546], ["O", 0.3057, 0.1042, 0.5844], ["O", 0.2194, 0.7319, 0.4671], ["O", 0.174, 0.1742, 0.754], ["Er", 0.2893, 0.9128, 0.6217], ["O", 0.7042, 0.7373, 0.702], ["O", 0.1182, 0.1201, 0.8506], ["Er", 0.564, 0.3755, 0.8918], ["O", 0.0432, 0.3557, 0.6237], ["Er", 0.4996, 0.3898, 0.7257], ["O", 0.9493, 0.3272, 0.7193], ["O", 0.5812, 0.9718, 0.7347]]}, "definitions": "The barrier for holes is the channel's valence edge less the insulator's, and that for electrons is the insulator's conduction edge less the channel's. By our own rule, the glass's valence edge passes over one filled level for every 20 anions, which in oxides usually puts it 0.2 to 0.7 eV under the highest, and with nitrogen can put it further. Its conduction edge passes over up to as many empty levels that are spread over fewer than ten atoms.", "run_times": ["r²SCAN and HSE06 on the channel's crystal in our DFT code (8 atoms): 9 s on 16 vCPUs (AMD EPYC).", "melt, quench and vibrations of the glass with PET-MAD, 6 runs (98 atoms): 1,581 to 2,340 s each on 4 vCPUs (AMD EPYC).", "r²SCAN relaxation of the glass in our DFT code, 6 runs (98 atoms): 238 to 460 s each on 16 vCPUs (AMD EPYC, Intel Xeon).", "levels of the glass in our DFT code, once with HSE06 and twice with dielectric-dependent PBE0, 6 runs (98 atoms): 352 to 919 s each on 16 vCPUs (AMD EPYC, Intel Xeon).", "melt and quench of the insulator on the channel with PET-MAD, 10 runs (227 atoms): 601 to 1,592 s each on 16 vCPUs (AMD EPYC, Intel Xeon).", "r²SCAN relaxation of the stack in our DFT code, 10 runs (227 atoms): 110 to 354 s each on 16 vCPUs (AMD EPYC, Intel Xeon)."]}